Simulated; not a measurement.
{"formula": "Ba2ZnPN", "space_group": "P2_1/m", "property": "band gap under pressure", "method": {"name": "r²SCAN+rVV10, from cells of slightly less and more volume with the shape and atoms relaxed, at 0 K", "program": "dft", "known_error": "In our tests of r²SCAN on nine mostly stiff crystals without moments, the gap's dE/d ln V was on average 1.0 eV from the measured one and its dE/dP 7 meV per GPa, though a soft crystal's error per GPa can be many times that."}, "caution": "The crystal's structure or ground state is in some doubt; see the notes after the results.", "structure": {"cell": {"a": 7.034, "b": 4.08, "c": 9.05, "beta": 108.22}, "sites": [["Ba", "2e", 0.1811, 0.25, 0.3814], ["Ba", "2e", 0.2114, 0.25, 0.9633], ["Zn", "2e", 0.5343, 0.25, 0.7462], ["P", "2e", 0.655, 0.25, 0.3018], ["N", "2e", 0.822, 0.25, 0.827]], "relaxed_in": "r²SCAN+rVV10", "starting_structure": "a calculated one from the Alexandria database"}, "values": {"gap_slope_with_pressure_meV_per_GPa": null, "gap_slope_with_log_volume_eV": null, "least_direct_gap_slope_with_log_volume_eV": 1.57, "hydrostatic_bulk_modulus_GPa": 49.5}, "ground_state": {"method": "r²SCAN+rVV10", "program": "dft", "energy_above_hull_meV_per_atom": 30, "band_gap_eV": 0.92, "magnetic_order": "none"}, "notes_on_the_results": {"notes": ["With 2% less and more volume (steps of 0.02 in ln V), and the shape and atoms relaxed, the pressure changes by +1.03 and −0.95 GPa, which is a bulk modulus of 49.5 GPa. Each 1% of volume changes a by 0.37%, b by 0.26% and c by 0.42%, and the angles too.", "The r²SCAN+rVV10 gap changes by −21 meV when squeezed and by +8 meV when stretched. Those make no single slope, as the bottom of the conduction bands moves to another k-point when squeezed. The squeezed side alone gives a dE/d ln V of 1.07 eV and the stretched side 0.41, and neither counts as a result.", "The least direct gap changes by −32 meV when squeezed and by +31 meV when stretched, so its dE/d ln V is 1.57 eV and its dE/dP is −31.8 meV per GPa.", "The remaining notes are on the crystal's structure and ground state.", "At its size, the gap in r²SCAN+rVV10 is typically 20 to 40% too narrow, by our tests, and can be under half the real one."]}, "run_times": {"this_property": ["r²SCAN+rVV10 relaxation in a fixed cell, 7 runs (10 atoms, 144 k-points): from 13 s (2 steps) to 18 s (4 steps) on 16 vCPUs, summing to 1.9 min.", "r²SCAN+rVV10 single point with band energies, 3 runs (10 atoms, 96 k-points): from 7 s (bands at 47 k-points) to 8 s (bands at 49 k-points) on 16 vCPUs (AMD EPYC), summing to 23 s.", "Together these used 36 vCPU-minutes."]}}